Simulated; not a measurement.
{"formula": "YCo2Ga", "space_group": "Pmma", "property": "magnetic moments under pressure", "method": {"name": "r²SCAN, from cells of slightly less and more volume with the shape and atoms relaxed, at 0 K", "program": "dft", "known_error": "In our tests of r²SCAN on three strongly magnetic metals, the net moment's fall with pressure was within 12% of the measured one in two of them, but three times too small in YFe₂, and in 29 crystals whose d ln m/d ln V was 1 or more, another meta-GGA found no magnetic order in half, and typically differed by a factor of two in the rest."}, "notes": ["The remaining notes are on the crystal's structure and ground state.", "r²SCAN puts the magnetic metals Cr, Fe and Co too low in energy beside many of their compounds, so one that has been made can seem unstable, most of all where that element is among its competing phases.", "r²SCAN can give a metal moments that are too large, or that the real one lacks, and can choose the wrong order."], "caution": "The crystal's structure or ground state is in some doubt; see the notes after the results.", "values": {"log_moment_slope_with_log_volume": 0.8, "hydrostatic_bulk_modulus_GPa": 95.9}, "structure": {"cell": {"a": 4.871, "b": 3.952, "c": 6.854}, "sites": [["Y", "2e", 0.25, 0, 0.3148], ["Co", "2b", 0, 0.5, 0], ["Co", "2e", 0.25, 0, 0.9027], ["Ga", "2f", 0.25, 0.5, 0.6659]], "relaxed_in": "r²SCAN", "starting_structure": "a calculated one from the Alexandria database"}, "ground_state": {"method": "r²SCAN", "program": "dft", "energy_above_hull_meV_per_atom": 38, "magnetic_order": "antiferromagnetic", "kind_of_order_is_decided_in_this_method": false}, "notes_on_the_results": {"notes": ["With 2% less and more volume (steps of 0.02 in ln V), and the shape and atoms relaxed, in the same magnetic order, the pressure changes by +2.01 and −1.82 GPa, which is a bulk modulus of 95.9 GPa. Each 1% of volume changes a by 0.33%, b by 0.20% and c by 0.46%.", "The integral of the spin density's size, which is 1.03 μB per atom, changes by −1.61% when squeezed and by +1.60% when stretched, so d ln m/d ln V is 0.80.", "The remaining notes are on the crystal's structure and ground state.", "The magnetic order is undecided, since the lowest states are too close to rank with confidence."]}, "run_times": {"this_property": ["r²SCAN relaxation in a fixed cell, 8 runs (16 atoms, 360 k-points, spin-polarised): from 34 s to 85 s (both of those: 4 steps) on 16 vCPUs, summing to 7.0 min."]}}